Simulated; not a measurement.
{"material": "Im-3m Nb(110) on P2₁/m ZrTe₃(001)", "family": "joints between two conductors", "design": {"substrate": "ZrTe3", "film": "Nb", "fit": 1}, "method": "One abrupt interface between two stoichiometric slabs in vacuum, at 0 K, with the film strained to the substrate. Indices are on the axes of each space group's standard setting. Each crystal was relaxed beforehand in r²SCAN+rVV10 in VASP. The learned potential PET-MAD ranked its faces and endings, and with D3 chose the arrangement, and but for magnetic metals and some other magnets set the film's thinning and inner displacements and each slab's far face, which DFT holds as they are. r²SCAN+rVV10 in our DFT code (PAW, 480 eV, dipole correction) relaxed up to 6 Å on each side of the interface, and the same atoms of each slab alone, for up to three pairs of endings. The values are those of the pair with the highest work of separation less the cost of its two cuts, which is the potential's less what the bare slabs gain in DFT.", "check_against_measurements": {"summary": "The works were compared with published values for 30 pairs. The 6 pairs of solid elements, whose values rest on estimated surface energies, were 0.27 J/m² off (root mean square), but the 24 of a metal on a carbide, nitride or boride, mostly measured as liquid drops and then raised by 28% (the median by which the solid metals' calculated surface energies exceed their liquids' measured surface tensions), were 1.3 J/m² too high on average, and their differences hardly beat predicting none (1.15 against 1.26 J/m²). The work functions of 41 faces, nearly all of elements, were 0.31 eV off, and 0.11 eV too low on average. Works between other compounds, and the distance, are unchecked. About a fifth of the library was added after this comparison: most of its magnets, ordered alloys and semimetals, every crystal of over 24 atoms, and those with Pr, Nd or a noble gas.", "properties": {"work of separation": {"bar": "missed, with an error in a change of 1.18 J/m², against a bar of 0.45 and 1.44 for predicting no change", "least_change_taken_as_resolved": "1.45 J/m²"}, "contact potential": {"bar": "missed, with an error in a change of 0.41 eV, against a bar of 0.30 and 0.82 for predicting no change", "least_change_taken_as_resolved": "0.45 eV"}}}, "warnings": ["Nothing tests how far the two crystals would react in time, or whether this interface could be grown. Other faces, endings or oxygen contents can give very different values."], "substrate": {"formula": "ZrTe3", "space_group": "P2_1/m", "lattice_lengths_A": [5.916, 3.972, 10.22], "face": "(001)", "cells_in_the_ending": 1, "outer_planes_before_relaxing": "Te₂, Zr at 1.7 Å, Te at 2.9 Å", "on_the_relaxed_bare_face": "each element's outermost atom lies at a depth of 0.0 Å for Te and 1.8 Å for Zr", "bare_work_function_eV": 4.87}, "film": {"formula": "Nb", "space_group": "Im-3m", "lattice_lengths_A": [3.294, 3.294, 3.294], "face": "(110)", "cells_in_the_ending": 1, "outer_planes_before_relaxing": "Nb, Nb at 2.3 Å", "note": "The lattice lengths are the unstrained crystal's, and the bare levels the strained film's.", "bare_work_function_eV": 4.64}, "fit": "6 cells of Nb(110) on 2 of ZrTe₃(001), with [1-1-1] along [100], in 47.0 Å² and 62 atoms; the film is strained by +3.7% and −1.6% in the plane and −1.6% along its normal", "values": {"work_of_separation_J_per_m2": 2.09, "shortest_distance_across_A": 2.79, "contact_potential_eV": -0.23}, "standard_errors": {}, "definitions": {"work_of_separation_J_per_m2": "The energy to part the interface into two relaxed slabs, with the film still strained.", "shortest_distance_across_A": "The shortest distance between an atom of the substrate and one of the film.", "contact_potential_eV": "The film's work function less the substrate's, on the bare faces that join."}, "search": ["the learned potential PET-MAD, with D3's dispersion, relaxed 32 placings, and has a work of separation of 2.18 J/m² for this one", "ZrTe₃ ends, before relaxing and in one cell of its face, in Te₂, Zr at 1.7 Å, Te at 2.9 Å"], "other_endings": [], "bonding": "shortest distance across 2.79 Å (Nb–Te, the film's atom first); contacts within 1.17 times their covalent radii and 0.7 Å of both atoms' shortest: Nb–Te 25.5 per nm² at 2.79–3.12 Å", "structure": {"cell_A": [[0.0, 5.916, 0.0], [-7.943, 0.0, 0.0], [0.0, 0.0, 43.2]], "symbols": "Te Te Zr Te Te Zr Te Te Te Te Zr Te Te Zr Te Te Te Te Zr Te Te Zr Te Te Te Te Zr Te Te Zr Te Te Nb Nb Nb Nb Nb Nb Nb Nb Nb Nb Nb Nb Nb Nb Nb Nb Nb Nb Nb Nb Nb Nb Nb Nb Nb Nb Nb Nb Nb Nb", "substrate_atoms": 32, "positions_from_the_learned_potential_A": [[-2.98, 1.0, 7.47], [-2.98, 3.79, 7.52], [-0.99, 2.37, 9.19], [-0.99, 5.34, 10.34], [-2.98, 2.37, 11.39], [-2.98, 5.33, 12.53], [-0.99, 3.91, 14.2], [-0.99, 0.79, 14.27], [-2.98, 2.37, 17.57], [-2.98, 5.16, 17.64], [-0.99, 3.75, 19.31], [-0.99, 0.77, 20.47], [-2.98, 3.74, 21.52], [-2.98, 0.78, 22.62], [-1.0, 4.98, 24.29], [-0.99, 2.05, 24.39], [-6.95, 1.0, 7.47], [-6.95, 3.79, 7.52], [-4.96, 2.37, 9.19], [-4.96, 5.34, 10.34], [-6.95, 2.37, 11.39], [-6.95, 5.33, 12.53], [-4.96, 3.91, 14.2], [-4.96, 0.79, 14.27], [-6.95, 2.37, 17.57], [-6.95, 5.16, 17.64], [-4.96, 3.75, 19.31], [-4.97, 0.81, 20.47], [-6.95, 3.74, 21.51], [-6.95, 0.78, 22.63], [-4.98, 5.43, 24.38], [-4.96, 2.5, 24.28], [-6.96, 5.21, 35.73], [-0.34, 4.23, 33.53], [-6.95, 5.22, 31.22], [-0.32, 4.25, 28.91], [-6.98, 5.24, 26.53], [-1.66, 0.28, 35.73], [-2.98, 5.21, 33.53], [-1.66, 0.29, 31.22], [-2.99, 5.22, 28.99], [-1.68, 0.37, 26.71], [-4.31, 1.26, 35.73], [-5.63, 0.28, 33.53], [-4.3, 1.27, 31.22], [-5.65, 0.27, 28.9], [-4.28, 1.18, 26.71], [-6.96, 2.25, 35.73], [-0.34, 1.27, 33.53], [-6.95, 2.26, 31.22], [-0.31, 1.29, 28.9], [-6.92, 2.23, 26.53], [-1.66, 3.24, 35.73], [-2.98, 2.26, 33.53], [-1.66, 3.24, 31.22], [-2.98, 2.25, 28.99], [-1.65, 3.35, 26.76], [-4.31, 4.22, 35.73], [-5.63, 3.24, 33.53], [-4.3, 4.23, 31.22], [-5.64, 3.22, 28.9], [-4.31, 4.12, 26.76]], "relaxed_positions_A": [[-2.98, 1.0, 7.47], [-2.98, 3.79, 7.52], [-0.99, 2.37, 9.19], [-0.99, 5.34, 10.34], [-2.98, 2.37, 11.39], [-2.98, 5.33, 12.53], [-0.99, 3.91, 14.2], [-0.99, 0.79, 14.27], [-2.98, 2.37, 17.57], [-2.98, 5.16, 17.64], [-0.99, 3.75, 19.31], [-0.98, 0.78, 20.47], [-2.98, 3.74, 21.51], [-2.98, 0.79, 22.58], [-0.98, 5.03, 24.28], [-1.02, 2.09, 24.38], [-6.95, 1.0, 7.47], [-6.95, 3.79, 7.52], [-4.96, 2.37, 9.19], [-4.96, 5.34, 10.34], [-6.95, 2.37, 11.39], [-6.95, 5.33, 12.53], [-4.96, 3.91, 14.2], [-4.96, 0.79, 14.27], [-6.95, 2.37, 17.57], [-6.95, 5.16, 17.64], [-4.96, 3.75, 19.31], [-4.97, 0.8, 20.47], [-6.95, 3.74, 21.52], [-6.95, 0.79, 22.66], [-4.93, 5.4, 24.38], [-4.98, 2.46, 24.28], [-6.96, 5.21, 35.72], [-0.33, 4.23, 33.53], [-6.95, 5.22, 31.22], [-0.32, 4.25, 28.91], [-6.96, 5.23, 26.55], [-1.66, 0.28, 35.72], [-2.98, 5.22, 33.53], [-1.66, 0.29, 31.22], [-2.98, 5.22, 29.01], [-1.7, 0.36, 26.72], [-4.31, 1.27, 35.72], [-5.63, 0.29, 33.53], [-4.3, 1.28, 31.22], [-5.65, 0.28, 28.9], [-4.25, 1.21, 26.72], [-6.96, 2.26, 35.72], [-0.33, 1.28, 33.53], [-6.95, 2.26, 31.22], [-0.31, 1.29, 28.9], [-6.94, 2.26, 26.55], [-1.66, 3.24, 35.72], [-2.98, 2.26, 33.53], [-1.66, 3.25, 31.22], [-2.97, 2.26, 29.01], [-1.68, 3.33, 26.79], [-4.31, 4.23, 35.72], [-5.63, 3.25, 33.53], [-4.3, 4.24, 31.22], [-5.64, 3.24, 28.91], [-4.27, 4.15, 26.79]], "largest_force_eV_per_A": 0.029}, "run_times": ["structure search with the learned potential PET-MAD and D3 (62 atoms): 64 s on 16 vCPUs (AMD EPYC).", "r²SCAN+rVV10 relaxation of a slab in our DFT code, 3 runs (30 to 62 atoms): 40 to 162 s each on 16 vCPUs (Intel Xeon).", "r²SCAN+rVV10 single point of a slab in our DFT code, 3 runs (30 to 62 atoms): 32 to 152 s each on 16 vCPUs (AMD EPYC, Intel Xeon)."]}